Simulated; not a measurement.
{"formula": "C10H8Cl2HgN2S2", "space_group": "C2/c", "property": "orbital make-up of the electronic states", "method": {"name": "r²SCAN+rVV10, with Löwdin's projections of the states", "program": "our DFT code", "known_error": "In our tests on 61 crystals, our DFT code and VASP agreed within 0.05 eV on a centre and 1 point on a share nine times in ten, but another choice of orbitals often changes a share by 10 to 60% of itself, and typically moves a centre by 0.1 eV, or by 0.3 for an early metal's d and 0.7 for a metal's p."}, "notes": ["Our DFT code projects the states on free atoms' orbitals, made orthogonal by Löwdin's method, and our own script averages over energy, so counts and shares are approximate.", "A shell's centre is the mean energy of the middle 80% of its filled states, over all its element's atoms, and its marks are the means around their 10% and 90% points. Its count includes its share of the bonds, so a formally empty shell has one too.", "What a shell has below the lowest energy that is counted, as in the 2s bands of N, O and F, is left out, so its count can be short.", "Energies are from the valence-band top, and states are counted down to −12 eV, or −17 for Hg 5d. A shell may have gaps between its marks, so its centre is a mean and needn't be a level. Weight in a distant band can pull a mark far out, and the centre too.", "The shares of the highest filled and the lowest empty state are means over any states that are degenerate with them. Those within 0.3 eV can differ, since a flatter band nearby can outweigh that state.", "The rest of the states lies in shells that aren't named, such as most elements' outer s, or in no orbital, as between the atoms. Most metals' empty p shells aren't projected on, so their neighbours' counts and shares take in part of that weight.", "These states are calculated without spin–orbit coupling, which would split Hg 5d.", "The remaining notes are on the crystal's structure and ground state.", "The gap in r²SCAN+rVV10 is typically 20 to 30% too narrow, by our tests."], "structure": {"cell": {"a": 12.915, "b": 9.46, "c": 11.171, "beta": 92.19}, "sites": [["N", "8f", 0.024, 0.1663, 0.0876], ["H", "8f", 0.1109, 0.3041, 0.6473], ["H", "8f", 0.1216, 0.1251, 0.4859], ["H", "8f", 0.171, 0.2223, 0.15], ["H", "8f", 0.1949, 0.4076, -0.0026], ["Hg", "4e", 0, -0.0019, 0.25], ["C", "8f", 0.0434, 0.3704, 0.9115], ["C", "8f", 0.0466, 0.29, 0.5834], ["C", "8f", 0.0526, 0.1898, 0.4935], ["C", "8f", 0.1103, 0.2439, 0.0825], ["C", "8f", 0.1235, 0.3472, -0.0032], ["S", "8f", 0.0652, 0.5021, 0.8034], ["Cl", "8f", 0.1796, 0.0484, 0.7898]], "relaxed_in": "r²SCAN+rVV10", "starting_structure": "a measured one from the Crystallography Open Database"}, "values": {"filled_shells": {"N 2p": {"electrons_per_atom": 3.6, "centre_eV": -3.96, "lower_mark_eV": -9.4, "upper_mark_eV": -0.5}, "H 1s": {"electrons_per_atom": 0.7, "centre_eV": -5.71, "lower_mark_eV": -9.8, "upper_mark_eV": -3.1}, "Hg 5d": {"electrons_per_atom": 9.9, "centre_eV": -5.15, "lower_mark_eV": -5.9, "upper_mark_eV": -3.0}, "C 2p": {"electrons_per_atom": 2.8, "centre_eV": -4.77, "lower_mark_eV": -9.3, "upper_mark_eV": -1.0}, "S 3p": {"electrons_per_atom": 3.8, "centre_eV": -2.73, "lower_mark_eV": -6.6, "upper_mark_eV": -0.1}, "Cl 3p": {"electrons_per_atom": 5.6, "centre_eV": -1.31, "lower_mark_eV": -3.6, "upper_mark_eV": -0.6}}, "shares_within_0.3_eV_of_the_valence_band_top_percent": {"S 3p": 41, "C 2p": 22, "Cl 3p": 14, "N 2p": 12, "Hg 5d": 4, "H 1s": 1, "the rest": 6}, "shares_within_0.3_eV_of_the_conduction_band_bottom_percent": {"C 2p": 51, "N 2p": 18, "S 3p": 6, "Cl 3p": 6, "H 1s": 1, "Hg 5d": 1, "the rest": 18}, "shares_of_the_highest_filled_state_percent": {"S 3p": 46, "C 2p": 20, "N 2p": 12, "Cl 3p": 11, "Hg 5d": 4, "H 1s": 1, "the rest": 7}, "shares_of_the_lowest_empty_state_percent": {"C 2p": 56, "N 2p": 21, "S 3p": 5, "Cl 3p": 3, "H 1s": 1, "the rest": 15}}, "ground_state": {"method": "r²SCAN+rVV10", "program": "our DFT code", "energy_above_hull_meV_per_atom": 288, "magnetic_order": "none"}, "run_times": {"this_property": ["Our DFT code, r²SCAN+rVV10 single point with density of states (50 atoms, 48 k-points, 320-point k-mesh for the density of states): 1.8 min on 16 vCPUs (AMD EPYC)."]}}